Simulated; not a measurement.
{"formula": "Ba3Ta5O15", "space_group": "P4/mbm", "property": "thermal expansion", "method": {"name": "harmonic phonons by finite displacements in r²SCAN", "program": "Our DFT code for the forces and phonopy 4.13 for the interpolation, with our own scripts for the force constants and sums", "known_error": "In our tests of r²SCAN, 11 of 136 crystals with a measured structure had an imaginary mode, and in 7 crystals whose lowest mode was at 20i to 73i cm⁻¹, VASP's lay within 9 cm⁻¹ of it."}, "notes": ["The electrons are smeared by 0.15 eV, which weakens any anomaly that comes from the Fermi surface.", "In a metal an imaginary mode can depend on the functional: in our test on a compound without moments, one of about 70i cm⁻¹ in r²SCAN was a real 75 in PBEsol.", "The k-points can move a metal's low modes far: in our tests a denser mesh raised one by half in one metal, and made a large imaginary one real in another.", "The values leave out spin–orbit coupling."], "caution": "The crystal's structure or ground state is in some doubt; see the notes after the results.", "structure": {"cell": {"a": 12.637, "c": 3.982}, "sites": [["Ba", "2a", 0, 0, 0], ["Ba", "4g", 0.1693, 0.6693, 0], ["Ta", "2c", 0, 0.5, 0.5], ["Ta", "8j", 0.0766, 0.2131, 0.5], ["O", "2d", 0, 0.5, 0], ["O", "4h", 0.2813, 0.7813, 0.5], ["O", "8i", 0.0779, 0.2084, 0], ["O", "8j", 0.0067, 0.6563, 0.5], ["O", "8j", 0.0683, 0.8595, 0.5]], "relaxed_in": "r²SCAN", "starting_structure": "a calculated one from the Materials Project"}, "values": {"mean_linear_expansion_at_300_K_1e-6_per_K": null}, "ground_state": {"method": "r²SCAN", "program": "our DFT code", "energy_above_hull_meV_per_atom": 0, "magnetic_order": "none"}, "notes_on_the_results": {"notes": ["No expansion was calculated, since the quasi-harmonic approximation needs every phonon to be real.", "There are imaginary modes at 3 of the 6 wavevectors that were calculated. The lowest calculated mode is 13i cm⁻¹ at A. It has 86% of its kinetic energy on Ba and 14% on O, and moves the atoms mostly perpendicular to c. Ba moves furthest. So the crystal, as calculated, would probably distort at 0 K, unless zero-point motion prevents it. Heat can make such a structure stable, which harmonic phonons can't show.", "The remaining notes are on the crystal's structure and ground state.", "The ground state's Fermi level lies about 0.5 eV above a gap of about 3.0 eV, with 2 electrons between them for every 46 atoms. A functional without exact exchange, or a high symmetry, can spread out a carrier that the real crystal traps."]}, "run_times": {"this_property": ["Our DFT code, r²SCAN single point, 145 runs: from 33 s (46 atoms, 96 k-points) to 16 min (92 atoms, 128 k-points) on 16 vCPUs, summing to 8.4 h.", "phonopy, phonon spectrum and thermal properties from given force constants (46 atoms): 3 s on 4 vCPUs (AMD EPYC).", "phonopy, phonon density of states from given force constants (46 atoms): 2 s on 4 vCPUs (AMD EPYC).", "Together these used 134 vCPU-hours."]}}